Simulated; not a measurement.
{"formula": "NbV14W", "space_group": "Cmmm", "property": "relaxed structure and formation energy", "method": {"name": "r²SCAN", "program": "dft", "known_error": "On magnetic metals in our tests, it missed measured formation enthalpies by 0.08 eV per atom and volumes by 2% on average. Its competing phases and elements may have used any of our builds. Put on one zero, their energies agreed within 0.13 meV per atom in nine of ten, but about one magnetic run in fifty ended in another state."}, "notes": ["A learned potential took the relaxation's first steps, and DFT finished it. No distortion of lower symmetry was looked for, except any that an order of spins or orbitals brings, so the crystal may be unstable against one.", "The values with spin–orbit coupling rest on a further run, with no atom moved and the spins started along c. All the others leave it out.", "The hull is built from a list of measured and predicted phases of these elements, in the same method. Most of those were relaxed by a learned potential and then loosely by DFT, which in a few left the potential's cell as it was.", "In our tests the cohesive energies of 22 transition metals missed by 0.4 eV per atom on average, and a compound carries its elements' errors in proportion.", "The states at the Fermi level are averaged over about 0.1 eV.", "A label such as V1 counts that element's sites, in the structure's order.", "The formation energy is relative to bcc Nb, bcc V and bcc W.", "Our list of phases has no other structure of this formula, so none was compared.", "r²SCAN can give a metal moments that are too large, or that the real one lacks, and can choose the wrong order."], "caution": "Some of these results are doubtful; see the notes after them.", "values": {"formation_energy_eV_per_atom": -0.003, "energy_above_hull_meV_per_atom": 27, "cohesive_energy_eV_per_atom": 4.99, "band_gap_eV": 0.0, "states_at_fermi_level_per_eV_per_atom": 1.14, "unenhanced_sommerfeld_coefficient_mJ_per_K2_per_mol_of_atoms": 2.7, "density_g_per_cm3": 7.37, "volume_Å3_per_atom": 13.95, "magnetic_order": "antiferromagnetic", "kind_of_order_is_decided_in_this_method": true, "net_moment_μB_per_formula_unit": 0.0, "formation_energy_with_spin_orbit_eV_per_atom": -0.002, "band_gap_with_spin_orbit_eV": 0.0, "states_at_fermi_level_with_spin_orbit_per_eV_per_atom": 1.15, "dimensions_of_bonding": 3, "is_polar": false, "nearest_neighbours_Å": {"V–V": 2.55, "Nb–V": 2.65, "V–W": 2.65}, "neighbours": {"Nb": "12 V (4 at 2.65, 4 at 2.66 and 4 at 3.07 Å) and 2 W at 3.05 Å", "V1, V2 and V4": "14 V (8 at 2.55 to 2.65 and 6 at 2.98 to 3.05 Å)", "V3": "2 Nb at 2.65 Å, 2 W at 2.65 Å and 10 V (4 at 2.65, 2 at 3.05 and 4 at 3.07 Å)", "V5": "12 V at 2.56 to 3.05 Å, 1 W at 3.06 Å and 1 Nb at 3.07 Å", "V6": "12 V at 2.55 to 3.07 Å, 1 W at 2.65 Å and 1 Nb at 2.66 Å", "W": "12 V (8 at 2.65 and 4 at 3.06 Å) and 2 Nb at 3.05 Å"}, "lowest_mixture_of_other_formulas": [{"formula": "V13W", "space_group": "P2/m", "share_of_atoms": 0.656, "formation_energy_eV_per_atom": -0.022, "structure_is_from": "our own calculations"}, {"formula": "NbV2", "space_group": "P6_3/mmc", "share_of_atoms": 0.188, "formation_energy_eV_per_atom": -0.063, "structure_is_by_analogy": true}, {"formula": "V9W", "space_group": "P2_1/m", "share_of_atoms": 0.156, "formation_energy_eV_per_atom": -0.027, "structure_is_by_analogy": true}], "energy_above_that_mixture_meV_per_atom": 27}, "structure": {"cell": {"a": 6.097, "b": 8.667, "c": 8.446}, "sites": [["Nb", "2a", 0, 0, 0], ["V", "2c", 0.5, 0, 0.5], ["V", "2d", 0, 0, 0.5], ["V", "4e", 0.25, 0.25, 0], ["V", "4f", 0.25, 0.25, 0.5], ["V", "8n", 0, 0.2514, 0.2567], ["V", "8o", 0.251, 0, 0.2577], ["W", "2b", 0.5, 0, 0]], "relaxed_in": "r²SCAN", "before_relaxation": {"source": "a calculated one from the Alexandria database", "space_group": "Cmmm", "cell": {"a": 6.103, "b": 8.55, "c": 8.587}, "sites": [["Nb", "2a", 0, 0, 0], ["V", "2c", 0.5, 0, 0.5], ["V", "2d", 0, 0, 0.5], ["V", "4e", 0.25, 0.25, 0], ["V", "4f", 0.25, 0.25, 0.5], ["V", "8n", 0, 0.2503, 0.259], ["V", "8o", 0.253, 0, 0.2595], ["W", "2b", 0.5, 0, 0]]}}, "notes_on_the_results": {"notes": ["In its magnetic order, a distortion strains the crystal by up to 0.6% and shifts atoms by up to 0.02 Å, which is averaged out in the structure that is given."]}, "run_times": {"relaxation_and_ground_state": ["The learned potential PET-OMat, first guess at the structure, which DFT may not use (16 atoms): 8 s on 4 vCPUs (AMD EPYC).", "r²SCAN single point, 3 runs (16 atoms): from 8 s (144 k-points, light settings) to 51 s (48 k-points, spin-polarised) on 4 vCPUs, summing to 79 s.", "r²SCAN single point, 33 runs (spin-polarised): from 9 s (16 atoms, 144 k-points, light settings) to 3.6 min (16 atoms, 960 k-points) on 16 vCPUs, summing to 25 min.", "r²SCAN relaxation, 8 runs: from 33 s (16 atoms, 968 k-points, 4 steps) to 3.6 min (16 atoms, 180 k-points, spin-polarised, 11 steps) on 16 vCPUs, summing to 17 min.", "r²SCAN single point, 2 runs (16 atoms, spin-polarised, light settings): 92 s (144 k-points) and 4.0 min (192 k-points) on 16 vCPUs.", "r²SCAN single point with band energies (32 atoms, 480 k-points, bands at 189 k-points, spin-polarised): 5.7 min on 16 vCPUs (Intel Xeon).", "r²SCAN single point with density of states (32 atoms, 54 k-points, 432-point k-mesh for the density of states, spin-polarised): 1.9 min on 16 vCPUs (Intel Xeon).", "r²SCAN+SOC single point with density of states (32 atoms, 54 k-points, 432-point k-mesh for the density of states): 8.4 min on 16 vCPUs (Intel Xeon).", "Together these used 17 vCPU-hours."]}}